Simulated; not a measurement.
{"material": "amorphous Ge₁₉Sb₁₇Se₆₄", "nominal_atomic_percent": {"Ge": 19.0, "Sb": 17.0, "Se": 64.0}, "how_its_cells_were_made": "A learned potential (a NEP) cooled 6 melts of about 100 atoms (starting temperature 1200 K) at 0.7 K/ps, under 0.3 GPa, and another, PET-MAD, annealed them. VASP, in r²SCAN+rVV10 without spin, then relaxed each glass's atoms and volume at 0 K. The melts were cooled under a load, which was chosen to bring six trial glasses near their measured densities. So fast a quench leaves more disorder than a real glass has, and the composition may really crystallise or unmix.", "cell": "Number 2 of 6. One cell's values scatter about the glass's.", "atoms_in_the_cell": {"Ge": 19, "Sb": 18, "Se": 65}, "structure": {"method": "A learned potential's quench, last relaxed in r²SCAN+rVV10 by our DFT code.", "cubic_cell_side_angstrom": 14.656, "positions_angstrom": {"Ge": [[2.58, 7.01, 1.24], [1.22, 13.66, 12.95], [2.02, 7.75, 8.45], [7.19, 10.61, 11.21], [8.38, 1.28, 9.72], [11.73, 1.8, 8.57], [7.15, 5.55, 5.29], [4.56, 2.23, 5.58], [9.31, 7.99, 6.52], [11.31, 4.99, 9.59], [13.15, 11.22, 12.11], [0.81, 11.35, 4.63], [1.82, 1.39, 9.92], [3.95, 8.82, 11.42], [7.19, 4.55, 0.36], [6.66, 14.53, 3.69], [0.03, 6.82, 3.44], [13.73, 3.26, 3.49], [5.96, 6.85, 1.96]], "Sb": [[0.55, 10.89, 1.27], [10.38, 9.35, 13.81], [12.58, 6.05, 13.32], [12.7, 5.23, 6.59], [5.22, 3.0, 9.15], [10.82, 4.37, 1.55], [9.9, 10.19, 8.94], [9.64, 13.07, 4.41], [4.67, 14.19, 11.12], [1.36, 6.03, 12.25], [5.67, 9.61, 8.02], [13.98, 12.22, 8.9], [0.24, 1.67, 0.43], [7.75, 12.07, 0.3], [9.02, 3.33, 12.3], [13.16, 14.16, 5.8], [3.26, 0.62, 2.54], [3.34, 8.82, 5.05]], "Se": [[11.63, 7.56, 0.61], [0.16, 1.21, 3.03], [1.85, 8.54, 12.53], [5.36, 4.57, 1.88], [14.0, 4.97, 1.9], [5.03, 6.76, 10.95], [7.69, 6.49, 7.4], [12.69, 9.11, 11.09], [4.46, 8.47, 1.07], [7.97, 6.79, 0.72], [8.68, 0.81, 4.45], [13.82, 0.78, 7.98], [8.41, 0.77, 12.01], [0.92, 9.44, 6.04], [10.98, 3.23, 6.86], [12.3, 11.97, 6.9], [12.16, 12.79, 10.66], [2.78, 13.78, 9.46], [11.17, 8.16, 7.93], [6.44, 11.85, 9.33], [10.97, 13.17, 2.17], [14.03, 9.55, 9.2], [3.2, 2.88, 3.84], [2.53, 11.28, 2.98], [12.23, 11.22, 14.27], [4.63, 10.94, 6.1], [3.85, 7.1, 6.93], [0.0, 13.69, 0.35], [11.49, 2.51, 3.24], [0.45, 8.06, 1.11], [3.28, 9.86, 9.4], [2.79, 1.87, 0.33], [9.89, 7.48, 4.25], [0.03, 3.92, 5.56], [6.57, 4.17, 12.81], [11.98, 2.79, 10.68], [9.09, 10.09, 1.29], [0.85, 11.55, 11.95], [6.12, 7.45, 4.25], [2.48, 6.17, 3.43], [8.29, 8.68, 10.38], [2.71, 5.22, 14.28], [9.3, 5.21, 4.31], [5.49, 10.02, 12.76], [12.04, 3.58, 14.04], [9.44, 14.05, 0.69], [10.66, 6.28, 11.69], [1.02, 13.42, 5.76], [5.78, 0.75, 1.71], [7.34, 12.23, 3.46], [4.99, 14.52, 5.4], [6.74, 3.27, 5.88], [3.92, 2.14, 11.33], [8.46, 3.64, 9.69], [13.54, 11.11, 3.24], [3.22, 2.6, 7.48], [8.74, 11.89, 12.44], [13.8, 5.47, 8.88], [0.36, 0.93, 11.95], [3.06, 5.79, 10.12], [6.35, 0.72, 8.6], [10.05, 0.09, 8.49], [3.52, 13.39, 13.37], [8.72, 2.86, 0.94], [8.46, 10.2, 6.67]]}}, "density": {"method": "The volume that VASP's r²SCAN+rVV10 gave after the learned potential's quench.", "known_error": "It was about 4% under the measured density in 32 chalcogenide glasses and films.", "g_per_cm3": 4.59}, "thermal_conductivity": {"method": "Calculated by the harmonic theory of Allen and Feldman, in r²SCAN+rVV10 without spin, by our plane-wave PAW DFT code. That relaxed the cell's atoms again at its volume, to 0.003 eV/Å, and found its force constants by perturbation theory, at 300 eV and Γ. They were interpolated to 4×4×4 wavevectors, with the long-ranged forces of the Born charges. A mode's diffusivity sums its couplings to the others by the heat flux, and we gave that sum's delta function a Gaussian's standard deviation of 0.36 meV, which is four spacings of the lower half of the modes. The modes have Bose–Einstein statistics, and the structure is frozen at every temperature. Anharmonicity, the long free paths of sound waves, any electrons' heat and a film's interfaces are left out.", "known_error": "It usually reads low, and it failed its check on changes. For about 35 chalcogenide glasses and films at room temperature, it gave a median of about 0.75 of the measured value, and 0.6 to 1.15 for eight in ten. Most bulk selenides read about 0.7, as did Ge₂Sb₂Te₅, the best-measured film, while one laboratory's films and two Te-rich glasses mostly read high. It followed the changes among bulk Ge–Ga–Se glasses, but among like tellurides it did worse than assuming none. Other temperatures are unchecked, and many such glasses soften or crystallise below 600 K.", "at_300_k_w_per_m_k": 0.133, "along_x_y_and_z_at_300_k_w_per_m_k": [0.126, 0.117, 0.156], "by_temperature_w_per_m_k": {"100 K": 0.119, "150 K": 0.127, "200 K": 0.13, "250 K": 0.132, "300 K": 0.133, "400 K": 0.134, "500 K": 0.134, "600 K": 0.134}}, "dielectric_response": {"method": "Perturbation theory in r²SCAN+rVV10 by our DFT code, on one shifted k-point, with the ions' part from the harmonic modes at Γ. One soft mode can dominate that part in a cell.", "known_error": "These weren't checked against measurements, and defect levels in a quenched cell's gap can inflate them. In 99 chalcogenide cells the electronic constant was a median 6% above that of a method in VASP, and the static one 9%.", "electronic_dielectric_constant": 7.57, "static_dielectric_constant": 14.0, "mean_born_charges_e": {"Ge": 2.41, "Sb": 2.77, "Se": -1.47}}, "run_times": ["r²SCAN+rVV10 relaxation, perturbation theory with a field and Allen–Feldman sums in our DFT code (102 atoms): 1,186 s on 16 vCPUs (AMD EPYC)."]}